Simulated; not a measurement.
{"formula": "Sc2Pt9Ag", "space_group": "P4/mmm", "property": "relaxed structure and formation energy", "method": {"name": "r²SCAN", "program": "our DFT code", "known_error": "On alloys and other crystals with few anions or none in our tests, it missed measured formation enthalpies by 0.05 eV per atom and volumes by 1.5% on average. Its competing phases and elements may have used any of our builds. Put on one zero, their energies agreed within 0.13 meV per atom in nine of ten, but about one magnetic run in fifty ended in another state."}, "notes": ["A learned potential took the relaxation's first steps, and DFT finished it. No distortion of lower symmetry was looked for, except any that an order of spins or orbitals brings, so the crystal may be unstable against one.", "The values with spin–orbit coupling rest on a further run, with no atom moved. All the others leave it out. In our tests on six compounds, our DFT code and VASP differed by 0.01 eV per atom on average in the coupling's effect on the formation energy.", "The hull is built from a list of measured and predicted phases of these elements, in the same method. Most of those were relaxed by a learned potential and then loosely by DFT, which in a few left the potential's cell as it was.", "In our tests the cohesive energies of 22 transition metals missed by 0.4 eV per atom on average, and a compound carries its elements' errors in proportion.", "The states at the Fermi level are averaged over about 0.1 eV.", "A label such as Pt1 counts that element's sites, in the structure's order.", "The formation energy is relative to hcp Sc (ferromagnetic in r²SCAN, unlike the real metal; the moments lower that metal by about 40 meV per Sc atom), fcc Pt and fcc Ag.", "Our list of phases has no other structure of this formula, so none was compared."], "values": {"formation_energy_eV_per_atom": -0.744, "energy_above_hull_meV_per_atom": 22, "cohesive_energy_eV_per_atom": 5.91, "band_gap_eV": 0.0, "states_at_fermi_level_per_eV_per_atom": 0.89, "unenhanced_sommerfeld_coefficient_mJ_per_K2_per_mol_of_atoms": 2.09, "density_g_per_cm3": 17.19, "volume_Å3_per_atom": 15.72, "magnetic_order": "none", "formation_energy_with_spin_orbit_eV_per_atom": -0.714, "band_gap_with_spin_orbit_eV": 0.0, "states_at_fermi_level_with_spin_orbit_per_eV_per_atom": 0.94, "dimensions_of_bonding": 3, "is_polar": false, "nearest_neighbours_Å": {"Sc–Pt": 2.78, "Pt–Pt": 2.8, "Pt–Ag": 2.81}, "neighbours": {"Sc": "12 Pt (4 at 2.78, 4 at 2.81 and 4 at 2.83 Å) [cuboctahedron]", "Pt1": "4 Ag at 2.81 Å and 8 Pt at 2.84 Å [cuboctahedron]", "Pt2": "8 Pt (4 at 2.80 and 4 at 2.81 Å) and 4 Sc at 2.83 Å [cuboctahedron]", "Pt3": "8 Pt (4 at 2.80 and 4 at 2.81 Å) and 4 Sc at 2.81 Å [cuboctahedron]", "Pt4": "2 Sc at 2.78 Å, 8 Pt (6 at 2.81 and 2 at 2.84 Å) and 2 Ag at 2.84 Å [cuboctahedron]", "Ag": "12 Pt (4 at 2.81 and 8 at 2.84 Å) [cuboctahedron]"}, "shortest_distances_of_other_pairs_Å": {"Sc–Ag": 3.97, "Sc–Sc": 3.97, "Ag–Ag": 3.97}, "lowest_mixture_of_other_formulas": [{"formula": "ScPt3", "space_group": "Pm-3m", "share_of_atoms": 0.533, "formation_energy_eV_per_atom": -1.119, "structure_is_from": "the Materials Project"}, {"formula": "ScPt8", "space_group": "I4/mmm", "share_of_atoms": 0.3, "formation_energy_eV_per_atom": -0.518, "structure_is_from": "OQMD"}, {"formula": "PtAg", "space_group": "R-3m", "share_of_atoms": 0.167, "formation_energy_eV_per_atom": -0.082, "structure_is_from": "the Materials Project"}], "energy_above_that_mixture_meV_per_atom": 22}, "structure": {"cell": {"a": 3.97, "c": 11.97}, "sites": [["Sc", "2g", 0, 0, 0.3315], ["Pt", "1c", 0.5, 0.5, 0], ["Pt", "2e", 0, 0.5, 0.5], ["Pt", "2h", 0.5, 0.5, 0.335], ["Pt", "4i", 0, 0.5, 0.1692], ["Ag", "1a", 0, 0, 0]], "relaxed_in": "r²SCAN", "before_relaxation": {"source": "a calculated one from the Alexandria database", "space_group": "P4/mmm", "cell": {"a": 4.001, "c": 12.056}, "sites": [["Sc", "2g", 0, 0, 0.3317], ["Pt", "1c", 0.5, 0.5, 0], ["Pt", "2e", 0, 0.5, 0.5], ["Pt", "2h", 0.5, 0.5, 0.335], ["Pt", "4i", 0, 0.5, 0.1694], ["Ag", "1a", 0, 0, 0]]}}, "notes_on_the_results": {"notes": ["No lower state came from starting with parallel or opposed spins."]}, "run_times": {"relaxation_and_ground_state": ["The learned potential PET-MAD, first guess at the structure, which DFT may not use (12 atoms): 15 s on 4 vCPUs (AMD EPYC).", "Our DFT code, r²SCAN single point, 20 runs (12 atoms): from 13 s (243 k-points, light settings) to 28 s (243 k-points, spin-polarised, light settings) on 4 vCPUs, summing to 7.6 min.", "Our DFT code, r²SCAN single point, 3 runs (12 atoms, 243 k-points, spin-polarised, light settings): 16 to 19 s each on 16 vCPUs, summing to 51 s.", "Our DFT code, r²SCAN relaxation, 2 runs (12 atoms): 7 s (196 k-points, 5 steps) and 12 s (486 k-points, 4 steps) on 16 vCPUs (AMD EPYC).", "Our DFT code, r²SCAN single point with band energies (12 atoms, 256 k-points, bands at 126 k-points): 11 s on 16 vCPUs (AMD EPYC).", "Our DFT code, r²SCAN single point with density of states (12 atoms, 150 k-points, 1,200-point k-mesh for the density of states): 11 s on 16 vCPUs (AMD EPYC).", "Our DFT code, r²SCAN+SOC single point with density of states (12 atoms, 150 k-points, 1,200-point k-mesh for the density of states): 28 s on 16 vCPUs (AMD EPYC).", "Together these used 63 vCPU-minutes."]}}